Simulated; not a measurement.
{"formula": "LaW2Ge2C", "space_group": "P4/mmm", "property": "electric field gradients and quadrupole couplings", "method": {"name": "r²SCAN", "program": "dft", "known_error": "In our tests on 74 crystals, 83 quadrupole couplings of various elements lay typically 10% from the measured ones, and within 25% four times in five, though small ones can be far off."}, "notes": ["The gradients are for atoms at rest. Vzz is the tensor's principal value of largest size. A coupling is the size of eQVzz/h, for the isotope's tabulated quadrupole moment Q (Stone, IAEA, INDC(NDS)-0833, 2021).", "Spin–orbit coupling is left out, which can move the gradients at and beside W. In our tests it moved some heavy elements' by next to nothing, and Bi's in Bi₂Se₃ by over half.", "We haven't compared a gradient at W with measurement, so the known error doesn't cover it."], "caution": "Some of these results are doubtful; see the notes after them.", "structure": {"cell": {"a": 4.249, "c": 5.646}, "sites": [["La", "1a", 0, 0, 0], ["W", "2e", 0, 0.5, 0.5], ["Ge", "2h", 0.5, 0.5, 0.2216], ["C", "1b", 0, 0, 0.5]], "relaxed_in": "r²SCAN", "starting_structure": "a calculated one from the Alexandria database"}, "values": {"sites": {"La": {"Vzz_1e21_V_per_m2": -11.8, "asymmetry": 0.0, "Vzz_axis": "along c (towards a neighbouring C)", "isotope": "139La", "quadrupole_coupling_size_MHz": 59.0, "highest_NQR_line_MHz": 12.6}, "W": {"Vzz_1e21_V_per_m2": 40.3, "asymmetry": 0.8}, "Ge": {"Vzz_1e21_V_per_m2": 5.84, "asymmetry": 0.0, "isotope": "73Ge", "quadrupole_coupling_size_MHz": 27.7, "highest_NQR_line_MHz": 4.61}, "C": {"Vzz_1e21_V_per_m2": 2.67, "asymmetry": 0.0}}}, "ground_state": {"method": "r²SCAN", "program": "dft", "energy_above_hull_meV_per_atom": 105, "magnetic_order": "none"}, "notes_on_the_results": {"notes": ["At W, Ge and C, a coarser mesh of k-points may change the gradient by up to a quarter, or by 0.04 × 10²¹ V/m² where it is small.", "Where the asymmetry is near 1, Vzz's sign and axis say little."]}, "run_times": {"this_property": ["r²SCAN single point with electric field gradients (6 atoms, 3,872 k-points): 17 s on 16 vCPUs (Intel Xeon).", "r²SCAN single point with electric field gradients (6 atoms, 1,792 k-points): 14 s on 4 vCPUs (AMD EPYC).", "Together these used 5.5 vCPU-minutes."]}}